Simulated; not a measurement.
{"formula": "KYbSe2", "space_group": "R-3m", "property": "Bader charges", "method": {"name": "r²SCAN+rVV10, with Bader's analysis of the density", "program": "our DFT code", "known_error": "In our tests on over 100 crystals, our DFT code's and VASP's mean charges of an element differed by 0.01 e in the median, and by about 0.3 e at most, in perchlorates, where our DFT code's match a calculation with all the electrons."}, "notes": ["A Bader charge is not an oxidation state: in a salt it's usually smaller, and in an alloy it also counts how the atoms share the space.", "Our own script averages the atoms' charges, and gives any maximum of the density on a bond between two like atoms of a non-metal or metalloid to those atoms.", "Electrons between the atoms, as in an electride, count as an atom's unless the density has a maximum there.", "The values leave out spin–orbit coupling.", "The remaining notes are on the crystal's structure and ground state.", "r²SCAN binds trivalent Yb too weakly, by about 0.6 eV for each Yb atom beyond its usual error, and divalent YbCl₂ by 0.4, in our tests against measurement. It also puts Yb's filled 4f levels too high, which narrows the gap of a compound of divalent Yb or closes it.", "r²SCAN+rVV10 can give a metal moments that are too large, or that the real one lacks, and can choose the wrong order."], "caution": "The crystal's structure or ground state is in some doubt; see the notes after the results.", "structure": {"cell": {"a": 4.158, "c": 22.481}, "sites": [["K", "3a", 0, 0, 0], ["Yb", "3b", 0, 0, 0.5], ["Se", "6c", 0, 0, 0.2346]], "relaxed_in": "r²SCAN+rVV10", "starting_structure": "a measured one from the Crystallography Open Database"}, "values": {"mean_charges_e": {"K": 0.79, "Yb": 1.78, "Se": -1.29}, "mean_basin_volumes_Å3": {"K": 21.2, "Yb": 15.4, "Se": 37.8}}, "ground_state": {"method": "r²SCAN+rVV10", "program": "our DFT code", "energy_above_hull_meV_per_atom": 0, "magnetic_order": "antiferromagnetic"}, "notes_on_the_results": {"notes": ["The remaining notes are on the crystal's structure and ground state.", "With an open 4f shell on Yb, the crystal may really have a gap: in our tests r²SCAN left none in NaYbS₂, to which HSE06 gave 2.2 eV."]}, "run_times": {"this_property": ["Our DFT code, r²SCAN+rVV10 single point with Bader charges (8 atoms, 1,024 k-points, spin-polarised): 2.0 min on 16 vCPUs (AMD EPYC)."]}}